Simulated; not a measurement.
{"formula": "Y3In", "space_group": "Pm-3m", "property": "Bader charges", "method": {"name": "r²SCAN, with Bader's analysis of the density", "program": "our DFT code", "known_error": "In our tests on over 100 crystals, our DFT code's and VASP's mean charges of an element differed by 0.01 e in the median, and by about 0.3 e at most, in perchlorates, where our DFT code's match a calculation with all the electrons."}, "notes": ["A Bader charge is not an oxidation state: in a salt it's usually smaller, and in an alloy it also counts how the atoms share the space.", "Our own script averages the atoms' charges, and gives any maximum of the density on a bond between two like atoms of a non-metal or metalloid to those atoms.", "Electrons between the atoms, as in an electride, count as an atom's unless the density has a maximum there.", "The remaining notes are on the crystal's structure and ground state.", "r²SCAN can give a metal moments that are too large, or that the real one lacks, and can choose the wrong order."], "caution": "The crystal's structure or ground state is in some doubt; see the notes after the results.", "structure": {"cell": {"a": 4.876}, "sites": [["Y", "3c", 0, 0.5, 0.5], ["In", "1a", 0, 0, 0]], "relaxed_in": "r²SCAN", "starting_structure": "a calculated one from the Alexandria database"}, "values": {"mean_charges_e": {"Y": 0.77, "In": -2.31}, "mean_basin_volumes_Å3": {"Y": 23.8, "In": 44.4}}, "ground_state": {"method": "r²SCAN", "program": "our DFT code", "energy_above_hull_meV_per_atom": 30, "magnetic_order": "ferromagnetic"}, "notes_on_the_results": {"notes": ["The remaining notes are on the crystal's structure and ground state.", "Another structure of this formula, one from the Materials Project in space group P6_3/mmc, lies 9 meV per atom below the crystal."]}, "run_times": {"this_property": ["Our DFT code, r²SCAN single point with Bader charges (4 atoms, 2,048 k-points, spin-polarised): 68 s on 4 vCPUs (Intel Xeon)."]}}